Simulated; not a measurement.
{"formula": "La4PdPt2", "space_group": "C2/m", "property": "electric field gradients and quadrupole couplings", "method": {"name": "r²SCAN", "program": "our DFT code", "known_error": "These runs use's own PAW data, which differ from the ground state's."}, "notes": ["The gradients are for atoms at rest. Vzz is the tensor's principal value of largest size. A coupling is the size of eQVzz/h, for the isotope's tabulated quadrupole moment Q (Stone, IAEA, INDC(NDS)-0833, 2021). A site's number counts its element's sites in the structure's order.", "Spin–orbit coupling is left out, which can move the gradients at and beside Pt. In our tests it moved some heavy elements' by next to nothing, and Bi's in Bi₂Se₃ by over half.", "We haven't compared a gradient at Pt with measurement, so the known error doesn't cover it."], "caution": "Some of these results are doubtful; see the notes after them.", "values": {"sites": {"La1": {"Vzz_1e21_V_per_m2": 4.9, "asymmetry": 0.85, "isotope": "139La", "quadrupole_coupling_size_MHz": 24.4, "highest_NQR_line_MHz": 4.82}, "La2": {"Vzz_1e21_V_per_m2": 6.9, "asymmetry": 0.25, "isotope": "139La", "quadrupole_coupling_size_MHz": 34.4, "highest_NQR_line_MHz": 7.32}, "Pd": {"Vzz_1e21_V_per_m2": -13.4, "asymmetry": 0.58, "isotope": "105Pd", "quadrupole_coupling_size_MHz": 215, "highest_NQR_line_MHz": 60.9}, "Pt": {"Vzz_1e21_V_per_m2": -26.5, "asymmetry": 0.36, "Vzz_axis": "towards a neighbouring Pd"}}}, "structure": {"cell": {"a": 14.749, "b": 4.387, "c": 7.407, "beta": 118.56}, "sites": [["La", "4i", 0.1453, 0, 0.7856], ["La", "4i", 0.3875, 0, 0.6931], ["Pd", "2a", 0, 0, 0], ["Pt", "4i", 0.2268, 0, 0.236]], "relaxed_in": "r²SCAN", "starting_structure": "a calculated one from the Alexandria database"}, "ground_state": {"method": "r²SCAN", "program": "our DFT code", "energy_above_hull_meV_per_atom": 59, "magnetic_order": "none"}, "notes_on_the_results": {"notes": ["By Löwdin's projections in our DFT code, Pt's d orbitals hold 8.95 electrons, and dxy + dx²−y² − (dxz + dyz)/2 − dz² is −0.01, with z along the axis of Vzz. These counts move charge from anions to cations, so they compare only between sites with like neighbours, and to about 0.03 electron. A positive imbalance makes Vzz more positive, but uneven p orbitals, which aren't counted, often outweigh it.", "The gradient at Pd and Pt is what is left of large parts that cancel. In our repeats of gradients over 0.3 × 10²¹ V/m² that passed our other checks, our DFT code's and VASP's sizes differed by over a quarter at 3 of 36 sites of Pd.", "At La1, La2 and Pd, a coarser mesh of k-points may change the gradient by up to a quarter, or by 0.04 × 10²¹ V/m² where it is small.", "Where the asymmetry is near 1, Vzz's sign and axis say little."]}, "run_times": {"this_property": ["Our DFT code, r²SCAN single point with electric field gradients (7 atoms, 1,920 k-points): 2.0 min on 16 vCPUs (Intel Xeon).", "Our DFT code, r²SCAN single point with electric field gradients on a coarser k-mesh as a check (7 atoms, 960 k-points): 89 s on 4 vCPUs (Intel Xeon).", "Our DFT code, r²SCAN single point (7 atoms, 480 k-points): 20 s on 16 vCPUs (AMD EPYC).", "Together these used 43 vCPU-minutes."]}}